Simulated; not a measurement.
{"formula": "La2NCl2F", "space_group": "Ibam", "property": "orbital make-up of the electronic states", "method": {"name": "r²SCAN, with Löwdin's projections of the states", "program": "our DFT code", "known_error": "In our tests on 61 crystals, our DFT code and VASP agreed within 0.05 eV on a centre and 1 point on a share nine times in ten, but another choice of orbitals often changes a share by 10 to 60% of itself, and typically moves a centre by 0.1 eV, or by 0.3 for an early metal's d and 0.7 for a metal's p."}, "notes": ["Our DFT code projects the states on free atoms' orbitals, made orthogonal by Löwdin's method, and our own script averages over energy, so counts and shares are approximate.", "A shell's centre is the mean energy of the middle 80% of its filled states, over all its element's atoms, and its marks are the means around their 10% and 90% points. Its count includes its share of the bonds, so a formally empty shell has one too.", "What a shell has below the lowest energy that is counted, as in the 2s bands of N, O and F, is left out, so its count can be short.", "Energies are from the valence-band top, and states are counted down to −12 eV. A shell may have gaps between its marks, so its centre is a mean and needn't be a level. Weight in a distant band can pull a mark far out, and the centre too.", "The shares of the highest filled and the lowest empty state are means over any states that are degenerate with them. Those within 0.3 eV can differ, since a flatter band nearby can outweigh that state.", "The rest of the states lies in shells that aren't named, such as most elements' outer s, or in no orbital, as between the atoms. Most metals' empty p shells aren't projected on, so their neighbours' counts and shares take in part of that weight.", "The d shell of La is wide enough to take in part of the neighbours' states, so its weight in the filled states can be too high.", "The f shell of La is empty in the free atom, so its count is mixed in from other states, and its weight in the filled states depends much on the projection.", "r²SCAN puts the empty f levels of La too low, so their share of the lowest empty states can be too high.", "The remaining notes are on the crystal's structure and ground state.", "The gap of a halide in r²SCAN is typically 25 to 35% too narrow, by our tests."], "values": {"filled_shells": {"La 5d": {"electrons_per_atom": 1.4, "centre_eV": -2.58, "lower_mark_eV": -7.8, "upper_mark_eV": -0.4}, "La 4f": {"electrons_per_atom": 0.2, "centre_eV": -1.3, "lower_mark_eV": -5.9, "upper_mark_eV": -0.2}, "N 2p": {"electrons_per_atom": 3.8, "centre_eV": -0.63, "lower_mark_eV": -1.3, "upper_mark_eV": -0.2}, "Cl 3p": {"electrons_per_atom": 5.5, "centre_eV": -3.16, "lower_mark_eV": -4.0, "upper_mark_eV": -2.3}, "F 2p": {"electrons_per_atom": 5.5, "centre_eV": -5.35, "lower_mark_eV": -5.7, "upper_mark_eV": -4.5}}, "shares_within_0.3_eV_of_the_valence_band_top_percent": {"N 2p": 64, "La 5d": 14, "La 4f": 9, "Cl 3p": 8, "F 2p": 1, "the rest": 4}, "shares_within_0.3_eV_of_the_conduction_band_bottom_percent": {"La 5d": 63, "La 4f": 25, "the rest": 10}, "shares_of_the_highest_filled_state_percent": {"N 2p": 68, "La 5d": 12, "La 4f": 10, "Cl 3p": 6, "F 2p": 1, "the rest": 2}, "shares_of_the_lowest_empty_state_percent": {"La 5d": 68, "La 4f": 21, "the rest": 12}}, "structure": {"cell": {"a": 5.943, "b": 13.885, "c": 5.923}, "sites": [["La", "8j", 0.2163, 0.0907, 0], ["N", "4a", 0, 0, 0.25], ["Cl", "8j", 0.228, 0.3166, 0], ["F", "4b", 0.5, 0, 0.25]], "relaxed_in": "r²SCAN", "starting_structure": "a calculated one, made by putting other elements into a structure from the Materials Project or the Crystallography Open Database and relaxing it with the learned potential PET-OMat"}, "ground_state": {"method": "r²SCAN", "program": "our DFT code", "energy_above_hull_meV_per_atom": 0, "magnetic_order": "none"}, "run_times": {"this_property": ["Our DFT code, r²SCAN single point with density of states (12 atoms, 5×5×5 k-mesh, 10×10×10 k-mesh for the density of states): 24 s on 16 vCPUs (Intel Xeon)."]}}